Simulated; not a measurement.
{"formula": "MgSn2Te4", "space_group": "C2/m", "property": "refractive index and optical absorption", "method": {"name": "r²SCAN+rVV10 by independent particles, moved to HSE06's gap, without excitons, local fields, phonons or spin–orbit coupling", "program": "dft", "known_error": "In our tests on 54 crystals with direct gaps over 1.2 eV, it missed the refractive index measured below the gap by 3% on average, while Abbe numbers were about a quarter too high, and absorption near the edge was often only half the measured."}, "notes": ["If p, d or f levels of Te form a band edge, spin–orbit coupling mixes them, which can shrink the spread between polarisations.", "Coordinates of k are in the reciprocal axes of the conventional cell."], "caution": "Some of these results are doubtful; see the notes after them.", "values": {"refractive_index_at_long_wavelengths": 4.65, "electronic_permittivity": 21.6, "refractive_index_at_589_nm": 3.89, "refractive_index_at_589_nm_by_polarisation": {"at 12° from a": 4.14, "at 33° from c": 4.06, "along b": 4.12}, "birefringence_at_long_wavelengths": 2.005, "birefringence_at_589_nm": 0.084, "abbe_number": null, "onset_of_direct_absorption_at_1_per_μm_eV": 0.64, "onset_above_band_gap_eV": 0.39, "onset_of_direct_absorption_at_10_per_μm_eV": 0.88, "direct_absorption_at_589_nm_per_μm": 39, "efficiency_of_an_ideal_solar_cell_0.5_μm_thick_by_direct_absorption_percent": 2.7}, "structure": {"cell": {"a": 14.87, "b": 4.421, "c": 7.045, "beta": 110.71}, "sites": [["Mg", "2a", 0, 0, 0], ["Sn", "4i", 0.2813, 0, 0.3025], ["Te", "4i", 0.0857, 0, 0.4536], ["Te", "4i", 0.3677, 0, 0.998]], "relaxed_in": "r²SCAN+rVV10", "starting_structure": "a calculated one from the Alexandria database"}, "ground_state": {"method": "r²SCAN+rVV10", "program": "dft", "energy_above_hull_meV_per_atom": 49, "magnetic_order": "none"}, "notes_on_the_results": {"notes": ["Every transition is moved up by 0.20 eV, which makes the least direct gap 0.62 eV, as in HSE06. The band gap in HSE06 is 0.25 eV, and without phonons nothing is absorbed between the two.", "The transition across r²SCAN+rVV10's least direct gap, at a point near k = (0.1, 0, 0.21), is allowed: its Kane energy 2|p|²/m is 2.74 eV, as a mean over polarisations.", "Some polarisation reaches 1 per μm at 0.62 eV, and at 0.88 eV all of them do, a spread of 0.26 eV. The first polarisation lies perpendicular to the bc plane and the last nearly perpendicular to the ab plane, 76° apart.", "Up to 8 eV, the mean ε₂, smoothed, has peaks of 16 at 1.9 eV and 21 at 3.6 eV.", "Light of 589 nm lies above the direct gap, so the index there is the real part of a complex one, which we haven't tested and which can change fast with the wavelength. The mean index doesn't rise from 656 nm to 486, where it is 4.22 and 4.03, so it has no Abbe number.", "Sunlight (AM1.5G) offers 69.0 mA/cm² above the band gap of 0.25 eV, of which a film 500 nm thick on a mirror, with no reflection at its front, absorbs 61.1 by direct transitions. With only the radiative loss of a perfect absorber with that gap, a film's efficiency would be 2.7%.", "Spin–orbit coupling, which is left out, narrows the least direct gap by 0.06 eV, and may move the onsets by as much.", "The onsets share the error of HSE06's gap. In our tests on 27 semiconductors to which it gave under 1 eV, HSE06 missed the measured gap by 0.2 eV on average.", "The remaining notes are on the crystal's structure and ground state.", "In r²SCAN+rVV10, a gap as narrow as this crystal's is often half the real one, or less."]}, "run_times": {"this_property": ["HSE06 single point with band energies, 3 runs (7 atoms, 72 k-points): from 43 s (bands at 11 k-points) to 63 s (bands at 15 k-points) on 16 vCPUs (AMD EPYC), summing to 2.5 min.", "r²SCAN+rVV10 single point with independent-particle optics, 2 runs (7 atoms, 160 k-points): 29 s (1 k-point for the optics, 10 empty bands) and 9.5 min (39 empty bands) on 4 vCPUs (AMD EPYC).", "Together these used 80 vCPU-minutes."]}}